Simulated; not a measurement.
{"formula": "Rb2Si2S5", "space_group": "C2/c", "property": "lattice thermal conductivity", "of": {"temperature_K": 300}, "method": {"name": "the phonons' Boltzmann equation with three-phonon, four-phonon and isotope scattering, and wave-like tunnelling between branches, on forces from r²SCAN+rVV10", "program": "The DFT code, phono3py 4.13 and FourPhonon 1.3, with our own scripts for the force constants", "known_error": "In our test of r²SCAN near 300 K on 44 crystals that are bonded in three dimensions, it lay typically 13% above single crystals' measured values and 50% above polycrystals', and one in ten was off by a factor of 2."}, "notes": ["The crystal is taken as perfectly ordered, and any mixing of its elements on one kind of site, as in a solid solution, would usually lower the conductivity, and greatly if their masses differ widely.", "The conductivity is a mean over directions, for the perfect lattice as it is at 0 K, whether or not that survives to this temperature.", "The force constants were fitted to the forces in 70 randomly displaced supercells, with Born charges found by perturbation theory with r²SCAN.", "The strongest bonds set the cubic forces' share, which says little of a loosely held atom.", "The carriers' medians are weighted by the heat that each mode carries, and that of the free path needn't be the product of the other two. These medians follow whichever modes still carry the heat, so more scattering can raise them.", "Branches are counted from the lowest at each wavevector.", "The phonons' mesh has 126 wavevectors, and a listed mode's share of the heat is that of all its equivalent wavevectors together. The modes nearest Γ also stand for the longer waves that the mesh misses, so their shares, and those of the lowest frequencies, depend on the mesh. The four-phonon rates are sampled at random, so the lifetime and share of a mode that is scattered mostly that way can be far off.", "Tunnelling between branches is in the conductivity, and is left out of the shares of the heat and of the medians.", "An element's sites are numbered in the order in which the structure lists them.", "Wavevectors q are in the reciprocal axes of the conventional cell.", "The remaining notes are on the crystal's structure and ground state.", "The gap in r²SCAN+rVV10 is typically 20 to 30% too narrow, by our tests."], "values": {"conductivity_W_per_m_K": 0.46, "conductivity_by_axis_W_per_m_K": {"a": 0.54, "b": 0.44, "c": 0.45}, "principal_conductivities_W_per_m_K": [0.36, 0.44, 0.58], "isotopically_pure_conductivity_W_per_m_K": 0.46, "conductivity_in_100_nm_grains_W_per_m_K": 0.41, "conductivity_by_axis_within_one_100_nm_grain_W_per_m_K": {"a": 0.47, "b": 0.4, "c": 0.4}, "frequency_below_which_heat_is_carried_in_100_nm_grains_cm-1": {"50%": 25, "90%": 74}, "percent_of_heat_by_the_lowest_three_branches_in_100_nm_grains": 66, "lattice_thermal_diffusivity_mm2_per_s": 0.35, "isochoric_heat_capacity_MJ_per_m3_K": 1.31, "heat_carriers": {"median_free_path_nm": 15, "median_speed_km_per_s": 1.6, "median_lifetime_ps": 8.6, "percent_of_heat_capacity_that_carries_half_the_heat": 0.41}, "frequency_below_which_heat_is_carried_cm-1": {"50%": 24, "90%": 68}, "percent_of_heat_by_frequency_cm-1": {"0 to 20": 39, "20 to 30": 30, "30 to 40": 9, "40 to 50": 5, "50 to 60": 4, "60 to 70": 3, "70 to 80": 3, "80 to 90": 2, "over 90": 5}, "percent_of_heat_by_branch": {"1": 21, "2": 26, "3": 24, "4": 3, "5": 3, "6": 1, "7 to 108": 21}, "modes_that_carry_the_most_heat": [{"branch": 3, "at": "q = (1/3, 0, 0)", "equivalent_wavevectors": 2, "frequency_cm-1": 24, "speed_km_per_s": 3.2, "lifetime_ps": 13, "percent_of_heat": 5.6}, {"branch": 3, "at": "q = (0, 1/3, 0)", "equivalent_wavevectors": 2, "frequency_cm-1": 25, "speed_km_per_s": 3.1, "lifetime_ps": 11, "percent_of_heat": 4.7}, {"branch": 3, "at": "q = (0, 0, 1/7)", "equivalent_wavevectors": 2, "frequency_cm-1": 19, "speed_km_per_s": 3.4, "lifetime_ps": 12, "percent_of_heat": 4.1}, {"branch": 3, "at": "q = (1/3, 0, −1/7)", "equivalent_wavevectors": 2, "frequency_cm-1": 30, "speed_km_per_s": 3.4, "lifetime_ps": 8.5, "percent_of_heat": 4.0}, {"branch": 2, "at": "q = (1/3, 0, −1/7)", "equivalent_wavevectors": 2, "frequency_cm-1": 15, "speed_km_per_s": 1.9, "lifetime_ps": 26, "percent_of_heat": 3.8}, {"branch": 2, "at": "q = (0, 1/3, 1/7)", "equivalent_wavevectors": 4, "frequency_cm-1": 18, "speed_km_per_s": 1.9, "lifetime_ps": 12, "percent_of_heat": 3.0}, {"branch": 2, "at": "q = (1/3, 0, 0)", "equivalent_wavevectors": 2, "frequency_cm-1": 16, "speed_km_per_s": 2.0, "lifetime_ps": 17, "percent_of_heat": 3.0}, {"branch": 2, "at": "q = (0, 1/3, 0)", "equivalent_wavevectors": 2, "frequency_cm-1": 15, "speed_km_per_s": 1.9, "lifetime_ps": 18, "percent_of_heat": 2.8}], "heat_capacity_weighted_anharmonic_linewidth_percent_of_frequency": 3.4, "cubic_forces_at_classical_thermal_displacements_percent_of_harmonic": 18, "four_phonon_percent_of_heat_carrying_phonons_scattering": 16, "tunnelling_percent_of_conductivity": 34}, "structure": {"cell": {"a": 15.058, "b": 15.126, "c": 9.01, "beta": 106.72}, "sites": [["Rb", "8f", 0.1345, 0.071, 0.1381], ["Rb", "8f", 0.1547, 0.3635, 0.3743], ["Si", "8f", 0.0646, 0.2054, 0.6181], ["Si", "8f", 0.1057, 0.3718, 0.9005], ["S", "4e", 0, 0.5464, 0.25], ["S", "4e", 0, 0.8797, 0.25], ["S", "8f", 0.0423, 0.2856, 0.0324], ["S", "8f", 0.117, 0.1298, 0.4764], ["S", "8f", 0.1699, 0.2876, 0.7649], ["S", "8f", 0.2046, 0.4454, 0.0505]], "relaxed_in": "r²SCAN+rVV10", "starting_structure": "a calculated one from the Materials Cloud three-dimensional crystals database, as copied in the data set Massive Atomic Diversity"}, "ground_state": {"method": "r²SCAN+rVV10", "program": "dft", "energy_above_hull_meV_per_atom": 0, "magnetic_order": "none"}, "notes_on_the_results": {"notes": ["The direction of the lowest principal value lies 24° from the normal to a and b.", "The conductivity would be 14% higher without four-phonon scattering, and unchanged in the relaxation-time approximation.", "Our own correction for the longest sound waves, which phono3py's mesh samples poorly, gives 15% of the conductivity.", "The grains' walls are taken to scatter every phonon. The conductivity in grains includes 0.16 W/(m K) of tunnelling, which was calculated again with the walls' scattering added to the modes' widths. The values by axis within one grain include tunnelling.", "Tunnelling isn't calculated again for the mean values without four-phonon scattering and with one isotope of each element, but is held at 0.16 W/(m K).", "By the fitted force constants, the lowest optical mode at Γ is 35 cm⁻¹, with 64% of its kinetic energy on Rb (36% on Rb1 and 28% on Rb2) and 31% on S (11% on S4); and the lowest mode of the waves that double the cell, at q = (1/2, 1/2, 0), is 23 cm⁻¹, with 48% of its kinetic energy on Rb (26% on Rb1 and 22% on Rb2), 39% on S (11% on S4) and 13% on Si. Under 40 cm⁻¹ the fit can be off by tens of cm⁻¹, and can hide a weak instability. A mode can be low because its atoms are heavy, so these shares needn't show which atom is held most loosely.", "A separate calculation of its harmonic spectrum, by frozen waves, found no imaginary mode at its own wavevectors."]}, "run_times": {"this_property": ["Drawing of randomly displaced supercells: 5 s on 4 vCPUs (AMD EPYC).", "r²SCAN+rVV10 single point, 74 runs: from 12 s (108 atoms, 4 k-points) to 4.5 min (180 atoms, 2×2×2 k-mesh) on 16 vCPUs, summing to 50 min.", "r²SCAN DFPT permittivity and Born charges with their ground state (36 atoms, 12 k-points, further k-points of its own for the field's response): 79 s on 16 vCPUs (Intel Xeon).", "phono3py and FourPhonon, phonon Boltzmann transport with three-phonon scattering and randomly sampled four-phonon processes, after a fit of force constants to given forces (36 atoms, 126 three-phonon q-points): 15 min on 16 vCPUs (AMD EPYC).", "Together these used 18 vCPU-hours."]}}